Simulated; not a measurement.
{"formula": "SrCa2TeO6", "space_group": "R-3", "property": "effective masses", "method": {"name": "r²SCAN without spin–orbit coupling or phonons, as the bare bands' conductivity masses, averaged over each edge's carriers at 300 K", "program": "The DFT code and BoltzTraP2 26.3.1", "known_error": "We have no test on bands as narrow as its holes', whose masses depend strongly on the functional, and whose real carriers often hop as small polarons, while in our tests the electrons' masses of 12 semiconductors were 8% off HSE06's."}, "notes": ["A carrier's mass is the harmonic mean over directions.", "The distance to the next band is the least at one k-point, among the states within 0.1 eV of the edge.", "Coordinates of k are in the reciprocal axes of the conventional cell.", "The remaining notes are on the crystal's structure and ground state.", "The gap in r²SCAN is typically 20 to 30% too narrow, by our tests."], "values": {"electron_mass_mₑ": 0.52, "electron_masses_by_direction_mₑ": {"in the ab plane": 0.54, "along c": 0.48}, "electron_density_of_states_mass_mₑ": 0.51, "effective_density_of_conduction_states_at_300_K_per_cm3": 9e+18, "conduction_bottom_at": "Γ", "distance_to_the_next_conduction_band_eV": 1.44, "hole_mass_mₑ": 3.5, "hole_masses_by_direction_mₑ": {"in the ab plane": 3.2, "along c": 4.1}, "hole_density_of_states_mass_mₑ": 7.6, "effective_density_of_valence_states_at_300_K_per_cm3": 5.3e+20, "valence_top_at": "zone-boundary point k = (0.5, 0, 0.5)", "distance_to_the_next_valence_band_eV": 0.0}, "structure": {"cell": {"a": 5.924, "c": 14.107}, "sites": [["Sr", "3a", 0, 0, 0], ["Ca", "6c", 0, 0, 0.2769], ["Te", "3b", 0, 0, 0.5], ["O", "18f", 0.0174, 0.2709, 0.5815]], "relaxed_in": "r²SCAN", "starting_structure": "a calculated one from the Open Quantum Materials Database"}, "ground_state": {"method": "r²SCAN", "program": "dft", "energy_above_hull_meV_per_atom": 87, "magnetic_order": "none"}, "run_times": {"this_property": ["r²SCAN single point with band energies, 3 runs (10 atoms, 4×4×4 k-mesh): from 6 s (bands at 15 k-points) to 10 s (bands at 139 k-points) on 4 vCPUs (AMD EPYC), summing to 25 s.", "r²SCAN single point with band energies, 3 runs (10 atoms, 4×4×4 k-mesh): from 8 s (bands at 301 k-points) to 9 s (bands at 320 k-points) on 16 vCPUs (AMD EPYC), summing to 25 s.", "BoltzTraP2, band interpolation and Boltzmann transport (10 atoms, 4 bands, 475 irreducible k-points): 29 s on 4 vCPUs (AMD EPYC).", "Together these used 10 vCPU-minutes."]}}